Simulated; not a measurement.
{"formula": "Pb3Bi2Po2S4", "space_group": "R-3m", "property": "effective masses", "method": {"name": "r²SCAN+rVV10 without spin–orbit coupling or phonons, as the bare bands' conductivity masses, averaged over each edge's carriers at 300 K", "program": "The DFT code and BoltzTraP2 26.3.1", "known_error": "In our tests on two lead chalcogenides, of whose gaps spin–orbit coupling takes much, masses without it were about four times the measured ones or more."}, "notes": ["A carrier's mass is the harmonic mean over directions.", "The distance to the next band is the least at one k-point, among the states within 0.1 eV of the edge.", "A density-of-states mass gives the effective density of states at 300 K, and can lie under the conductivity mass where a band isn't parabolic.", "Coordinates of k are in the reciprocal axes of the conventional cell.", "The remaining notes are on the crystal's structure and ground state.", "Nearly all the compounds of Po from which the hull is built are copies of like elements' compounds, so a missing competing phase is likelier than usual.", "Without spin–orbit coupling, the gap in r²SCAN+rVV10 of a compound of Pb, Bi or Po can be far wider than the real one, as it is in PbTe and Bi₂Te₃.", "With spin–orbit coupling a gap in r²SCAN+rVV10 is usually too narrow, so it needn't be nearer the real one than the gap without."], "caution": "Some of these results are doubtful; see the notes after them.", "values": {"electron_mass_mₑ": 0.12, "electron_masses_by_direction_mₑ": {"in the ab plane": 0.11, "along c": 0.15}, "electron_density_of_states_mass_mₑ": 0.11, "effective_density_of_conduction_states_at_300_K_per_cm3": 9.1e+17, "conduction_bottom_at": "zone-boundary point k = (0, 0, 1.5)", "distance_to_the_next_conduction_band_eV": 0.74, "hole_mass_mₑ": 0.18, "hole_masses_by_direction_mₑ": {"in the ab plane": 0.17, "along c": 0.21}, "hole_density_of_states_mass_mₑ": 0.16, "effective_density_of_valence_states_at_300_K_per_cm3": 1.7e+18, "valence_top_at": "zone-boundary point k = (0, 0, 1.5)", "distance_to_the_next_valence_band_eV": 0.39}, "structure": {"cell": {"a": 4.261, "c": 61.396}, "sites": [["Pb", "3a", 0, 0, 0], ["Pb", "6c", 0, 0, 0.2783], ["Bi", "6c", 0, 0, 0.4438], ["Po", "6c", 0, 0, 0.1922], ["S", "6c", 0, 0, 0.0823], ["S", "6c", 0, 0, 0.3608]], "relaxed_in": "r²SCAN+rVV10", "starting_structure": "a calculated one, made by putting other elements into a structure from the Materials Project or the Crystallography Open Database, with its cell estimated from like compounds, by learned potentials and a fit to DFT's volumes"}, "ground_state": {"method": "r²SCAN+rVV10", "program": "dft", "energy_above_hull_meV_per_atom": 2, "magnetic_order": "none"}, "notes_on_the_results": {"notes": ["Spin–orbit coupling, which is left out, takes much of HSE06's gap, so the real masses may be far from these, and even several times lighter.", "With spin–orbit coupling HSE06 leaves little or no gap, so the real crystal may be a semimetal without these band edges."]}, "run_times": {"this_property": ["r²SCAN+rVV10 single point with band energies (11 atoms, 49 k-points, bands at 24 k-points): 24 s on 4 vCPUs (AMD EPYC).", "r²SCAN+rVV10 single point with band energies, 5 runs (11 atoms, 49 k-points): from 15 s (bands at 105 k-points) to 26 s (bands at 320 k-points) on 16 vCPUs (AMD EPYC), summing to 1.7 min.", "BoltzTraP2, band interpolation and Boltzmann transport (11 atoms, 4 bands, 399 irreducible k-points): 11 s on 4 vCPUs (AMD EPYC).", "Together these used 30 vCPU-minutes."]}}